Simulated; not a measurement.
{"series": "Ions by the loss of CO from RuH(CO)ₙ, in the gas", "what_changes": "the number of CO ligands, n", "about": "These values are gathered from the members' own records, and the series may have further members that aren't given here. A pair of members is compared in the methods that have both. The methods disagree on it if two put it in opposite orders, each by more than any stated margin, and it's otherwise too close to tell if one is within that margin. Signs are counted likewise. A percentage is null where the mean size is within the margin. Agreement between methods doesn't show that they're right.", "quantities": [{"quantity": "the threshold at 0 K of dissociative ionisation, in eV", "methods_and_checks": ["A threshold is the least energy that an electron has to bring for the parts at rest, with no barrier or resonance calculated, and a negative one means that the step gives out energy. Single points in PySCF, in a triple-zeta basis with diffuse functions (quadruple zeta for CCSD(T)), on ωB97X-D3(BJ) structures, with a shared spin–orbit shift and, unless the value is vertical, zero-point energy. A member may never have been made. Each ion has the lowest form that any start reached. Other isomers weren't searched for, and may lie lower. The check that follows covers only the members that are marked as within it. On 16 measured thresholds of dissociative ionisation (of halomethanes, three hydrides and three carbonyls), ωB97M-V is off by a mean of 0.25 eV (2.1%), which passes the limit of 3% that was set beforehand, as do its trends."], "members": [{"member": "e⁻ + RuH(CO) → RuH⁺ + CO + 2 e⁻", "note": "The methods disagree on the spin of RuH⁺: the triplet is lower in ωB97M-V, by up to 0.20 eV. The relaxed RuH⁺ is taken as the quintet in every method. CCSD(T) is unsure, since its triples move it by 0.69 eV for this value.", "ωB97M-V": 10.19, "PBE0-D3(BJ)": 10.53, "r²SCAN-D4": 10.88, "B2GP-PLYP-D3(BJ)": 10.56, "CCSD(T)": 10.32}, {"member": "e⁻ + RuH(CO)2 → RuH(CO)⁺ + CO + 2 e⁻", "ωB97M-V": 9.42, "PBE0-D3(BJ)": 9.8, "r²SCAN-D4": 10.05, "B2GP-PLYP-D3(BJ)": 9.87, "CCSD(T)": 9.63}, {"member": "e⁻ + RuH(CO)3 → RuH(CO)2⁺ + CO + 2 e⁻", "ωB97M-V": 8.84, "PBE0-D3(BJ)": 9.16, "r²SCAN-D4": 9.28, "B2GP-PLYP-D3(BJ)": 9.11, "CCSD(T)": 8.89}, {"member": "e⁻ + RuH(CO)4 → RuH(CO)3⁺ + CO + 2 e⁻", "note": "ωB97M-V lies 0.42 eV outside the other functionals' range for this value, so the main value is unsure. In smaller compounds of transition metals where it did so, CCSD(T) usually lay towards the others.", "ωB97M-V": 8.46, "PBE0-D3(BJ)": 8.88, "r²SCAN-D4": 9.09, "B2GP-PLYP-D3(BJ)": 8.91}], "agreement": {"margin": 0.05, "all methods": {"on_each_member's_sign": {"agree": 4, "disagree": 0}, "on_each_pair's_order": {"agree": 6, "disagree": 0}}, "PBE0-D3(BJ) against ωB97M-V": {"on_each_member's_sign": {"agree": 4, "disagree": 0}, "on_each_pair's_order": {"agree": 6, "disagree": 0}, "mean_difference": 0.365, "mean_absolute_difference_as_percent_of_the_mean_size": 4.0, "mean_absolute_difference_in_changes_between_members_as_percent_of_their_mean_size": 5.9}, "r²SCAN-D4 against ωB97M-V": {"on_each_member's_sign": {"agree": 4, "disagree": 0}, "on_each_pair's_order": {"agree": 6, "disagree": 0}, "mean_difference": 0.598, "mean_absolute_difference_as_percent_of_the_mean_size": 6.5, "mean_absolute_difference_in_changes_between_members_as_percent_of_their_mean_size": 13.0}, "B2GP-PLYP-D3(BJ) against ωB97M-V": {"on_each_member's_sign": {"agree": 4, "disagree": 0}, "on_each_pair's_order": {"agree": 6, "disagree": 0}, "mean_difference": 0.385, "mean_absolute_difference_as_percent_of_the_mean_size": 4.2, "mean_absolute_difference_in_changes_between_members_as_percent_of_their_mean_size": 10.7}, "CCSD(T) against ωB97M-V": {"on_each_member's_sign": {"agree": 3, "disagree": 0}, "on_each_pair's_order": {"agree": 3, "disagree": 0}, "mean_difference": 0.13, "mean_absolute_difference_as_percent_of_the_mean_size": 1.4, "mean_absolute_difference_in_changes_between_members_as_percent_of_their_mean_size": 11.9}}}, {"quantity": "the threshold at 0 K of dissociative attachment, with the electron on what remains, in eV", "methods_and_checks": ["A threshold is the least energy that an electron has to bring for the parts at rest, with no barrier or resonance calculated, and a negative one means that the step gives out energy. Single points in PySCF, in a triple-zeta basis with diffuse functions (quadruple zeta for CCSD(T)), on ωB97X-D3(BJ) structures, with a shared spin–orbit shift and, unless the value is vertical, zero-point energy. A member may never have been made. Each ion has the lowest form that any start reached. Other isomers weren't searched for, and may lie lower. Thresholds of attachment aren't checked against measurements."], "members": [{"member": "e⁻ + RuH(CO) → RuH⁻ + CO", "note": "In ωB97M-V, RuH⁻ is a mixture of spins (⟨S²⟩ is 2.32, against 2.00 for a pure triplet), and no energy is corrected for that.", "ωB97M-V": 1.3, "PBE0-D3(BJ)": 1.66, "r²SCAN-D4": 1.84, "B2GP-PLYP-D3(BJ)": 1.86, "CCSD(T)": 1.43}, {"member": "e⁻ + RuH(CO)2 → RuH(CO)⁻ + CO", "note": "The methods disagree on the spin of RuH(CO)⁻: the singlet is lower in r²SCAN-D4, by up to 0.35 eV. The relaxed RuH(CO)⁻ is taken as the triplet in every method. In the reference determinant of B2GP-PLYP-D3(BJ), RuH(CO)⁻ is a mixture of spins (⟨S²⟩ is 2.17, against 2.00 for a pure triplet), which makes B2GP-PLYP-D3(BJ) less sure.", "ωB97M-V": 0.53, "PBE0-D3(BJ)": 0.91, "r²SCAN-D4": 1.21, "B2GP-PLYP-D3(BJ)": 0.67, "CCSD(T)": 0.46}, {"member": "e⁻ + RuH(CO)3 → RuH(CO)2⁻ + CO", "note": "ωB97M-V is 0.40 eV from CCSD(T) for this value, so the main value is unsure.", "ωB97M-V": -0.02, "PBE0-D3(BJ)": 0.05, "r²SCAN-D4": -0.02, "B2GP-PLYP-D3(BJ)": -0.5, "CCSD(T)": -0.42}, {"member": "e⁻ + RuH(CO)4 → RuH(CO)3⁻ + CO", "ωB97M-V": -0.69, "PBE0-D3(BJ)": -0.67, "r²SCAN-D4": -0.75, "B2GP-PLYP-D3(BJ)": -1.05}], "agreement": {"margin": 0.05, "all methods": {"on_each_member's_sign": {"agree": 3, "disagree": 0, "too_close_to_tell": 1}, "on_each_pair's_order": {"agree": 6, "disagree": 0}}, "PBE0-D3(BJ) against ωB97M-V": {"on_each_member's_sign": {"agree": 3, "disagree": 0, "too_close_to_tell": 1}, "on_each_pair's_order": {"agree": 6, "disagree": 0}, "mean_difference": 0.207, "mean_absolute_difference_as_percent_of_the_mean_size": 32.7, "mean_absolute_difference_in_changes_between_members_as_percent_of_their_mean_size": 21.0}, "r²SCAN-D4 against ωB97M-V": {"on_each_member's_sign": {"agree": 3, "disagree": 0, "too_close_to_tell": 1}, "on_each_pair's_order": {"agree": 6, "disagree": 0}, "mean_difference": 0.29, "mean_absolute_difference_as_percent_of_the_mean_size": 50.4, "mean_absolute_difference_in_changes_between_members_as_percent_of_their_mean_size": 42.3}, "B2GP-PLYP-D3(BJ) against ωB97M-V": {"on_each_member's_sign": {"agree": 3, "disagree": 0, "too_close_to_tell": 1}, "on_each_pair's_order": {"agree": 6, "disagree": 0}, "mean_difference": -0.035, "mean_absolute_difference_as_percent_of_the_mean_size": 60.6, "mean_absolute_difference_in_changes_between_members_as_percent_of_their_mean_size": 55.5}, "CCSD(T) against ωB97M-V": {"on_each_member's_sign": {"agree": 2, "disagree": 0, "too_close_to_tell": 1}, "on_each_pair's_order": {"agree": 3, "disagree": 0}, "mean_difference": -0.113, "mean_absolute_difference_as_percent_of_the_mean_size": 32.4, "mean_absolute_difference_in_changes_between_members_as_percent_of_their_mean_size": 40.2}}}]}